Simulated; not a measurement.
{"formula": "Zr", "space_group": "Ibam", "property": "electric field gradients and quadrupole couplings", "method": {"name": "r²SCAN", "program": "dft", "known_error": "In our tests on 74 crystals, 83 quadrupole couplings of various elements lay typically 10% from the measured ones, and within 25% four times in five, though small ones can be far off."}, "notes": ["The gradients are for atoms at rest. Vzz is the tensor's principal value of largest size. A coupling is the size of eQVzz/h, for the isotope's tabulated quadrupole moment Q (Stone, IAEA, INDC(NDS)-0833, 2021). A site's number counts its element's sites in the structure's order."], "caution": "Some of these results are doubtful; see the notes after them.", "values": {"sites": {"Zr1": {"Vzz_1e21_V_per_m2": -4.91, "asymmetry": 0.28, "Vzz_axis": "along c (towards a neighbouring Zr)", "isotope": "91Zr", "quadrupole_coupling_size_MHz": 20.9, "highest_NQR_line_MHz": 6.17}, "Zr2": {"Vzz_1e21_V_per_m2": 5.15, "asymmetry": 0.83, "Vzz_axis": "towards a neighbouring Zr", "isotope": "91Zr", "quadrupole_coupling_size_MHz": 21.9, "highest_NQR_line_MHz": 5.96}}}, "structure": {"cell": {"a": 5.459, "b": 8.304, "c": 6.211}, "sites": [["Zr", "4a", 0, 0, 0.25], ["Zr", "8j", 0.0813, 0.3226, 0]], "relaxed_in": "r²SCAN", "starting_structure": "a calculated one from the Materials Project"}, "ground_state": {"method": "r²SCAN", "program": "dft", "energy_above_hull_meV_per_atom": 20, "magnetic_order": "none"}, "notes_on_the_results": {"notes": ["Where the asymmetry is near 1, Vzz's sign and axis say little.", "The remaining notes are on the crystal's structure and ground state.", "Started from a learned potential's guess instead, DFT relaxes the crystal into another form, with space group P6/mmm and 23.13 Å³ per atom, which is 20 meV per atom lower, and which the energy above the hull doesn't count.", "Another structure of this formula, a measured one (COD 9008523) in space group P6_3/mmc, lies 7 meV per atom below the crystal."]}, "run_times": {"this_property": ["r²SCAN single point with electric field gradients, 2 runs (6 atoms): 7 s (1,440 k-points) and 12 s (3,072 k-points) on 16 vCPUs (AMD EPYC)."]}}